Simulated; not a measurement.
{"formula": "WRh2Ir", "space_group": "Ama2", "property": "orbital make-up of the electronic states", "method": {"name": "r²SCAN, with Löwdin's projections of the states", "program": "our DFT code", "known_error": "In our tests on 61 crystals, our DFT code and VASP agreed within 0.05 eV on a centre and 1 point on a share nine times in ten, but another choice of orbitals often changes a share by 10 to 60% of itself, and typically moves a centre by 0.1 eV, or by 0.3 for an early metal's d and 0.7 for a metal's p."}, "notes": ["Our DFT code projects the states on free atoms' orbitals, made orthogonal by Löwdin's method, and our own script averages over energy, so counts and shares are approximate.", "A shell's centre is the mean energy of the middle 80% of its filled states, over all its element's atoms, and its marks are the means around their 10% and 90% points. Its count includes its share of the bonds, so a formally empty shell has one too.", "Energies are from the Fermi level, and states are counted down to −12 eV, or −17 for W 5d. A shell may have gaps between its marks, so its centre is a mean and needn't be a level. Weight in a distant band can pull a mark far out, and the centre too.", "Densities of states are of both spins, and are converged to about 5%, except beside narrow peaks and in dips. Those at the Fermi level are averaged over about 0.1 eV, so beside a steep edge they take in its tail.", "The rest of the states lies in shells that aren't named, such as most elements' outer s, or in no orbital, as between the atoms. Most metals' empty p shells aren't projected on, so their neighbours' counts and shares take in part of that weight.", "These states are calculated without spin–orbit coupling, which would split Ir 5d and W 5d."], "structure": {"cell": {"a": 4.363, "b": 9.477, "c": 5.484}, "sites": [["W", "4b", 0.25, 0.1661, 0], ["Rh", "4b", 0.25, 0.1664, 0.4985], ["Rh", "4b", 0.25, 0.4157, 0.7478], ["Ir", "4b", 0.25, 0.4165, 0.2469]], "relaxed_in": "r²SCAN", "starting_structure": "a calculated one from the Open Quantum Materials Database"}, "values": {"filled_shells": {"W 5d": {"electrons_per_atom": 4.8, "centre_eV": -3.74, "lower_mark_eV": -6.5, "upper_mark_eV": -1.2}, "Rh 4d": {"electrons_per_atom": 8.2, "centre_eV": -3.55, "lower_mark_eV": -6.1, "upper_mark_eV": -1.2}, "Ir 5d": {"electrons_per_atom": 7.8, "centre_eV": -4.03, "lower_mark_eV": -6.5, "upper_mark_eV": -1.4}}, "states_at_the_fermi_level_per_eV_per_atom": 0.68, "mean_states_per_eV_per_atom_in_ranges_from_the_fermi_level": {"−1.5 to 0 eV": 0.7, "−0.3 to 0 eV": 0.53, "0 to 0.3 eV": 0.72, "0 to 1.5 eV": 0.9}, "shares_at_the_fermi_level_percent": {"Rh 4d": 54, "Ir 5d": 22, "W 5d": 18, "the rest": 6}, "states_at_the_fermi_level_per_eV_per_atom_of_its_element": {"W 5d": 0.5, "Rh 4d": 0.74, "Ir 5d": 0.6}}, "ground_state": {"method": "r²SCAN", "program": "our DFT code", "energy_above_hull_meV_per_atom": 0, "magnetic_order": "none"}, "notes_on_the_results": {"notes": ["Within 1.5 eV of the Fermi level the density of states, per eV and atom and averaged over about 0.1 eV, is highest (1.46) at the lower end of that range. Within 1.5 eV of the Fermi level it is lowest (0.46) at −0.50 eV."]}, "run_times": {"this_property": ["Our DFT code, r²SCAN single point with density of states (8 atoms, 8×8×8 k-mesh, 2,940-point k-mesh for the density of states): 37 s on 16 vCPUs (AMD EPYC)."]}}